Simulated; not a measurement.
{"formula": "Sc5ZnIn4", "space_group": "P4/mmm", "property": "orbital make-up of the electronic states", "method": {"name": "r²SCAN, with Löwdin's projections of the states", "program": "our DFT code", "known_error": "In our tests on 61 crystals, our DFT code and VASP agreed within 0.05 eV on a centre and 1 point on a share nine times in ten, but another choice of orbitals often changes a share by 10 to 60% of itself, and typically moves a centre by 0.1 eV, or by 0.3 for an early metal's d and 0.7 for a metal's p."}, "notes": ["Our DFT code projects the states on free atoms' orbitals, made orthogonal by Löwdin's method, and our own script averages over energy, so counts and shares are approximate.", "A shell's centre is the mean energy of the middle 80% of its filled states, over all its element's atoms, and its marks are the means around their 10% and 90% points. Its count includes its share of the bonds, so a formally empty shell has one too.", "In our tests against measurement (in arXiv:1505.05245 and arXiv:2007.11150), r²SCAN put the d states of Zn and Cd 1.6 to 3.2 eV too high.", "Energies are from the Fermi level, and states are counted down to −17 eV. A shell may have gaps between its marks, so its centre is a mean and needn't be a level. Weight in a distant band can pull a mark far out, and the centre too.", "Densities of states are of both spins, and are converged to about 5%, except beside narrow peaks and in dips. Those at the Fermi level are averaged over about 0.1 eV, so beside a steep edge they take in its tail.", "The rest of the states lies in shells that aren't named, such as most elements' outer s, or in no orbital, as between the atoms. Most metals' empty p shells aren't projected on, so their neighbours' counts and shares take in part of that weight.", "The d shell of Sc is wide enough to take in part of the neighbours' states, so its weight in the filled states and at the Fermi level can be too high.", "These states are calculated without spin–orbit coupling, which would split In 5p.", "The remaining notes are on the crystal's structure and ground state.", "r²SCAN can give a metal moments that are too large, or that the real one lacks, and can choose the wrong order."], "caution": "The crystal's structure or ground state is in some doubt; see the notes after the results.", "structure": {"cell": {"a": 3.306, "c": 19.715}, "sites": [["Sc", "1a", 0, 0, 0], ["Sc", "2g", 0, 0, 0.2099], ["Sc", "2g", 0, 0, 0.416], ["Zn", "1d", 0.5, 0.5, 0.5], ["In", "2h", 0.5, 0.5, 0.1051], ["In", "2h", 0.5, 0.5, 0.314]], "relaxed_in": "r²SCAN", "starting_structure": "a calculated one from the Alexandria database"}, "values": {"filled_shells": {"Sc 3d": {"electrons_per_atom": 2.0, "centre_eV": -1.58, "lower_mark_eV": -4.9, "upper_mark_eV": -0.3}, "Zn 3d": {"electrons_per_atom": 9.9, "centre_eV": -7.49, "lower_mark_eV": -7.6, "upper_mark_eV": -7.3}, "In 5s": {"electrons_per_atom": 1.2, "centre_eV": -6.02, "lower_mark_eV": -8.1, "upper_mark_eV": -3.0}, "In 5p": {"electrons_per_atom": 2.5, "centre_eV": -2.61, "lower_mark_eV": -6.3, "upper_mark_eV": -0.8}}, "states_at_the_fermi_level_per_eV_per_atom": 0.5, "mean_states_per_eV_per_atom_in_ranges_from_the_fermi_level": {"−1.5 to 0 eV": 0.57, "−0.3 to 0 eV": 0.46, "0 to 0.3 eV": 0.57, "0 to 1.5 eV": 0.89}, "shares_at_the_fermi_level_percent": {"Sc 3d": 77, "In 5p": 12, "In 5s": 2, "the rest": 9}, "states_at_the_fermi_level_per_eV_per_atom_of_its_element": {"Sc 3d": 0.77, "Zn 3d": 0.011, "In 5s": 0.021, "In 5p": 0.15}}, "ground_state": {"method": "r²SCAN", "program": "our DFT code", "energy_above_hull_meV_per_atom": 11, "magnetic_order": "antiferromagnetic", "kind_of_order_is_decided_in_this_method": false}, "notes_on_the_results": {"notes": ["Within 1.5 eV of the Fermi level the density of states, per eV and atom and averaged over about 0.1 eV, is highest (1.26) at the upper end of that range. Within 1.5 eV of the Fermi level it is lowest (0.45) at −0.30 eV.", "The remaining notes are on the crystal's structure and ground state.", "The magnetic order is undecided, since the lowest states are too close to rank with confidence."]}, "run_times": {"this_property": ["Our DFT code, r²SCAN single point with density of states (20 atoms, 363 k-points, 1,200-point k-mesh for the density of states, spin-polarised): 80 s on 16 vCPUs (AMD EPYC)."]}}